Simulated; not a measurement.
{"formula": "KPN2", "space_group": "I-42d", "property": "elastic stiffness", "method": {"name": "r²SCAN, from the stresses under strains of about 1% with the atoms relaxed, at 0 K", "program": "dft", "known_error": "In our tests of r²SCAN on semiconductors and insulators without moments, the bulk modulus was typically 6% from the measured one (167 crystals), and the shear modulus 4%, mostly too high (57)."}, "notes": ["The constants are the independent ones, in Voigt's notation, with x along a and y in the plane of a and b.", "The first three moduli are a polycrystal's, as Hill's means of Reuss's and Voigt's bounds, and they give the sound speeds and the Debye temperature. The hydrostatic bulk modulus is a single crystal's, in the limit of zero pressure. The minimum conductivity is Cahill's estimate of what vibrations alone would carry in the same solid fully disordered, at high temperature, and isn't the crystal's.", "An elastically stable crystal can still have unstable vibrations.", "The remaining notes are on the crystal's structure and ground state.", "The gap in r²SCAN is typically 20 to 30% too narrow, by our tests."], "values": {"bulk_modulus_GPa": 151, "shear_modulus_GPa": 66.3, "young_modulus_GPa": 174, "poisson_ratio": 0.31, "elastically_stable": true, "elastic_constants_GPa": {"C11": 305, "C12": 54.6, "C13": 110, "C33": 207, "C44": 49.4, "C66": 72.6}, "density_g_per_cm3": 3.29, "hydrostatic_bulk_modulus_GPa": 150, "bulk_modulus_bounds_GPa": [150, 152], "shear_modulus_bounds_GPa": [62.2, 70.5], "universal_anisotropy_index": 0.67, "bulk_over_shear_modulus": 2.27, "young_moduli_along_x_y_z_GPa": [247, 247, 140], "linear_compressibilities_along_x_y_z_per_TPa": [1.93, 1.93, 2.8], "longitudinal_sound_speed_km_per_s": 8.53, "transverse_sound_speed_km_per_s": 4.49, "mean_sound_speed_km_per_s": 5.02, "debye_temperature_K": 646, "minimum_lattice_thermal_conductivity_W_per_m_K": 1.8}, "structure": {"cell": {"a": 5.229, "c": 7.239}, "sites": [["K", "4a", 0, 0, 0], ["P", "4b", 0, 0, 0.5], ["N", "8d", 0.43, 0.25, 0.125]], "relaxed_in": "r²SCAN", "starting_structure": "a calculated one, made by putting other elements into a structure from the Materials Project or the Crystallography Open Database and relaxing it with the learned potential PET-OMat"}, "ground_state": {"method": "r²SCAN", "program": "dft", "energy_above_hull_meV_per_atom": 0, "magnetic_order": "none"}, "run_times": {"this_property": ["r²SCAN relaxation in a fixed cell for the elastic constants, 5 runs (8 atoms, 192 k-points): from 6 s (1 step) to 52 s (7 steps) on 4 vCPUs, summing to 1.9 min."]}}